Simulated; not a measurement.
{"formula": "MnPd4Au7", "space_group": "P-1", "property": "magnetic ground state among collinear orders", "method": {"name": "r²SCAN", "program": "dft", "known_error": "On metals of V to Ni other than oxides and halides in our tests, it told rightly whether a magnet has a net moment or is an antiferromagnet in 82 of 96, made strong magnets' net moments 14% too large on average, and gave moments to 13 of 22 that have no magnetic order. Its competing phases and elements may have used any of our builds. Put on one zero, their energies agreed within 0.13 meV per atom in nine of ten, but about one magnetic run in fifty ended in another state."}, "notes": ["The moments are spins alone, and a site's is that within a sphere whose radius is about 0.4 of its atom's shortest bond.", "A label such as Pd1 counts that element's sites, in the structure's order.", "The values with spin–orbit coupling rest on a further run, with no atom moved and the spins started along c. All the others leave it out.", "Plain r²SCAN's moments in the antiferromagnetic metals that we tested were about right where the measured ones are large, but 1 to 2 μB too high where those are about 2 μB or less. Plain r²SCAN also gives moments, small or large, to many metals that have no magnetic order."], "caution": "Some of these results are doubtful; see the notes after them.", "structure": {"cell": {"a": 4.956, "b": 5.724, "c": 7.504, "alpha": 101.15, "beta": 109.03, "gamma": 90.12}, "sites": [["Mn", "1a", 0, 0, 0], ["Pd", "2i", -0.0003, 0.6726, 0.6729], ["Pd", "2i", 0.4946, 0.0804, 0.3294], ["Au", "1c", 0, 0.5, 0], ["Au", "2i", 0.0041, 0.8358, 0.3349], ["Au", "2i", 0.4926, 0.4166, 0.6616], ["Au", "2i", 0.4979, 0.7545, 0.9977]], "relaxed_in": "r²SCAN", "starting_structure": "a calculated one from the Alexandria database"}, "values": {"magnetic_order": "antiferromagnetic", "kind_of_order_is_decided_in_this_method": true, "net_moment_μB_per_formula_unit": 0.0, "site_moments_μB": {"Mn": [4.32, -4.32], "Pd1": [0.06, -0.06], "Pd2": [0.04, -0.04]}, "with_spin_orbit": {"sizes_of_spin_moments_μB": {"Mn": 4.31}}, "without_it_on_the_same_k_points": {"sizes_of_spin_moments_μB": {"Mn": 4.32}}, "list_of_orders": [{"order": "the ground state's order (spins opposed in none of the Mn–Mn pairs at 4.96 Å, all at 5.73 Å and all at 7.51 Å)", "energy_meV_per_magnetic_atom": -14.6}, {"order": "spins opposed in all of the Mn–Mn pairs at 4.96 Å, all at 5.73 Å and all at 7.51 Å", "energy_meV_per_magnetic_atom": -5.0}, {"order": "spins opposed in none of the Mn–Mn pairs at 4.96 Å, none at 5.73 Å and all at 7.51 Å", "energy_meV_per_magnetic_atom": -3.4}, {"order": "spins opposed in all of the Mn–Mn pairs at 4.96 Å, none at 5.73 Å and none at 7.51 Å", "energy_meV_per_magnetic_atom": -0.1}, {"order": "parallel spins", "energy_meV_per_magnetic_atom": 0}]}, "ground_state": {"method": "r²SCAN", "program": "dft", "energy_above_hull_meV_per_atom": 21}, "notes_on_the_results": {"notes": ["By their coarse meshes of k-points, the list's energies can be several meV off.", "Spins are parallel out to 4.96 Å, and opposed in all of the Mn–Mn pairs at 5.72 Å and in all at 7.50 Å. The spins form alternating (0 1 −1) layers, 4.9 Å apart.", "This is the lowest state found from eight collinear starts. The list's distances and energies, per Mn, are from rougher runs with fewer k-points, on the structure relaxed from parallel spins. With the two compared states relaxed and with the full k-points, this state lies 13.2 meV per Mn below parallel spins. The list leaves out further states, from +1.1 up."]}}